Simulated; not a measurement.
{"formula": "TlCr(SO4)2", "space_group": "P-3", "property": "magnetic ordering temperature, exchange couplings and magnons", "method": {"name": "r²SCAN+U (U = 1 eV on Cr) fit to collinear orders' energies, with a classical Monte Carlo", "program": "The DFT code and UppASD 6.0.2", "known_error": "On oxides and fluorides with a U it was mostly too low, and came within a quarter of the measured ordering temperature for 7 of 9 in our first test but only 1 of 11 in a second, where it gave 0.1 to 2 times the measured one, and it was far too high for a ferromagnetic iodide."}, "notes": ["These values belong to the calculated collinear order, which may well not be the real one, and another order would have others.", "The couplings are from the energies of collinear orders, with the relaxed crystal held. 6 runs were made, in cells of up to 24 atoms. The k-meshes have 36 to 45 points.", "The Curie–Weiss temperature is much rougher than an ordering temperature, and can have the wrong sign where couplings compete.", "A coupling's neighbours are the number of such pairs that an atom of its first site has, on average.", "With the same couplings, quantum spins S would have mean-field and Curie–Weiss temperatures (S + 1)/S times as large as these classical ones.", "With a U the couplings and magnons may still be too strong. Classical spins order too low, which can hide that in the temperature.", "The values leave out spin–orbit coupling.", "The remaining notes are on the crystal's structure and ground state.", "In our tests on oxides, the gap in r²SCAN with a U missed measured ones by 0.5 eV on average, and was about as often too wide as too narrow.", "r²SCAN+U can choose the wrong magnetic order, or give one to a crystal that really has none."], "caution": "Some of these results are doubtful; see the notes after them.", "values": {"curie_temperature_K": 3.9, "mean_field_temperature_K": 8.1, "curie_weiss_temperature_K": 8.1, "model_keeps_the_order": true, "magnon_bandwidth_meV": 2.1, "mean_spins_with_what_they_induce_μB": {"Cr": 3.0}, "chief_couplings": [{"pair": "Cr–Cr", "distance_Å": 4.79, "neighbours": 6, "J_meV": 0.35}]}, "structure": {"cell": {"a": 4.792, "c": 8.39}, "sites": [["Tl", "1a", 0, 0, 0], ["Cr", "1b", 0, 0, 0.5], ["S", "2d", "1/3", "2/3", 0.3005], ["O", "2d", "1/3", "2/3", 0.127], ["O", "6g", 0.0612, 0.3572, 0.3595]], "relaxed_in": "r²SCAN+U (U = 1 eV on Cr)", "starting_structure": "a calculated one from the Open Quantum Materials Database"}, "ground_state": {"method": "r²SCAN+U", "program": "dft", "energy_above_hull_meV_per_atom": 0, "magnetic_order": "ferromagnetic", "kind_of_order_is_decided_in_this_method": false}, "notes_on_the_results": {"notes": ["They are fitted to E = −Σ J e·e over pairs of unit vectors, so a positive J favours parallel spins. There are 2 couplings, out to 8.4 Å, which take in those of longer bonds. Of the couplings, 1 is too small to tell from none, and taken as none. The fit has no separate term for one bond within that reach, at 8.30 Å, so its coupling is either missing or taken in by others. The fit misses the energies by 0.00 meV per spin, where those energies span 1.4 meV per spin.", "All of one atom's couplings add up to: Cr +2.09 meV.", "In the model this order is stable against every small turn, so no spiral, canting or other order lies lower.", "In one direction its order has next to no stiffness, since its layers or chains are hardly coupled or since couplings cancel, and a lone layer or chain of such spins never quite orders. So the Monte Carlo's figure is only an estimate: the temperature at which the order spreads across the finite sample that was simulated, or across one of its layers. Whether and where the real crystal orders would depend on its anisotropy and on quantum fluctuations, which are left out.", "The magnons are from linear spin-wave theory without anisotropy, and some spins twist almost freely, at least in one direction, so no stiffness is given for the long waves.", "The remaining notes are on the crystal's structure and ground state.", "The magnetic order is undecided, since the lowest states are too close to rank with confidence."]}, "run_times": {"this_property": ["r²SCAN+U single point, 4 runs (24 atoms, spin-polarised): from 13 s (36 k-points) to 20 s (45 k-points) on 16 vCPUs (Intel Xeon), summing to 59 s.", "r²SCAN+U single point, 2 runs (24 atoms, 36 k-points, spin-polarised): 18 to 21 s each on 4 vCPUs (Intel Xeon).", "UppASD, classical Heisenberg Monte Carlo temperature scan with the model's ground state and spin waves (1 spin and 3 couplings per cell, supercells of some thousands of spins): 27 s on 16 vCPUs (Intel Xeon).", "Together these used 26 vCPU-minutes."]}}